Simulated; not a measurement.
{"formula": "Sc2Mg2Cu3", "space_group": "R-3m", "property": "orbital make-up of the electronic states", "method": {"name": "r²SCAN, with Löwdin's projections of the states", "program": "our DFT code", "known_error": "In our tests on 61 crystals, our DFT code and VASP agreed within 0.05 eV on a centre and 1 point on a share nine times in ten, but another choice of orbitals often changes a share by 10 to 60% of itself, and typically moves a centre by 0.1 eV, or by 0.3 for an early metal's d and 0.7 for a metal's p."}, "notes": ["Our DFT code projects the states on free atoms' orbitals, made orthogonal by Löwdin's method, and our own script averages over energy, so counts and shares are approximate.", "A shell's centre is the mean energy of the middle 80% of its filled states, over all its element's atoms, and its marks are the means around their 10% and 90% points. Its count includes its share of the bonds, so a formally empty shell has one too.", "Energies are from the Fermi level, and states are counted down to −12 eV, or −17 for Sc 3d. A shell may have gaps between its marks, so its centre is a mean and needn't be a level. Weight in a distant band can pull a mark far out, and the centre too.", "Densities of states are of both spins, and are converged to about 5%, except beside narrow peaks and in dips. Those at the Fermi level are averaged over about 0.1 eV, so beside a steep edge they take in its tail.", "The d shell of Sc is wide enough to take in part of the neighbours' states, so its weight in the filled states and at the Fermi level can be too high."], "caution": "Some of these results are doubtful; see the notes after them.", "structure": {"cell": {"a": 4.581, "c": 20.458}, "sites": [["Sc", "6c", 0, 0, 0.387], ["Mg", "6c", 0, 0, 0.1317], ["Cu", "3a", 0, 0, 0], ["Cu", "6c", 0, 0, 0.2587]], "relaxed_in": "r²SCAN", "starting_structure": "a calculated one from the Alexandria database"}, "values": {"filled_shells": {"Sc 3d": {"electrons_per_atom": 2.1, "centre_eV": -1.92, "lower_mark_eV": -4.2, "upper_mark_eV": -0.3}, "Cu 3d": {"electrons_per_atom": 9.7, "centre_eV": -3.48, "lower_mark_eV": -4.0, "upper_mark_eV": -2.9}}, "states_at_the_fermi_level_per_eV_per_atom": 0.48, "mean_states_per_eV_per_atom_in_ranges_from_the_fermi_level": {"−1.5 to 0 eV": 0.47, "−0.3 to 0 eV": 0.42, "0 to 0.3 eV": 0.59, "0 to 1.5 eV": 0.62}, "shares_at_the_fermi_level_percent": {"Sc 3d": 50, "Cu 3d": 7, "the rest": 43}, "states_at_the_fermi_level_per_eV_per_atom_of_its_element": {"Sc 3d": 0.84, "Cu 3d": 0.079}}, "ground_state": {"method": "r²SCAN", "program": "our DFT code", "energy_above_hull_meV_per_atom": 65, "magnetic_order": "none"}, "notes_on_the_results": {"notes": ["Within 1.5 eV of the Fermi level the density of states, per eV and atom and averaged over about 0.1 eV, is highest (0.86) at +1.00 eV. It stays above half of that from −0.08 to +1.48 eV. Within 1.5 eV of the Fermi level it is lowest (0.41) at the upper end of that range.", "The rest of the states lies in shells that aren't named, such as most elements' outer s, or in no orbital, as between the atoms. At the Fermi level it is so large that the named shells are a poor description. Most metals' empty p shells aren't projected on, so their neighbours' counts and shares take in part of that weight."]}, "run_times": {"this_property": ["Our DFT code, r²SCAN single point with density of states (7 atoms, 9×9×9 k-mesh, 17×17×17 k-mesh for the density of states): 19 s on 16 vCPUs (AMD EPYC)."]}}